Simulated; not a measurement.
{"formula": "V4MoFe", "space_group": "P4/mmm", "property": "surface energy and work function", "of": {"face": "(1 0 0)", "terminations": ["V2Mo, with V2Fe at 1.50 Å beneath it as cut", "V2Fe, with V2Mo at 1.50 Å beneath it as cut"]}, "method": {"name": "r²SCAN on a slab", "program": "dft", "known_error": "In our r²SCAN tests on four faces of Fe and Ni, work functions were 0.25 to 1.0 eV too low, and Fe's mean surface energy matched measurement; other magnets' are untested."}, "notes": ["The slab was started in the crystal's magnetic order, and no other was tried at the face.", "The surface stress is rough: in our test on one face of a metal, it went from 0.8 to 1.9 N/m with the mesh and the thickness.", "The moments are sizes, for each element's outermost atoms, however deep those lie. Each is within a sphere whose radius is about 0.4 of its atom's shortest bond, so a change in that bond at the face changes the value by that alone.", "The slab's two sides differ, so its energy and stress are their means, and any pair of numbers is in the order of the terminations.", "The slab is bare and stoichiometric. A learned potential (PET-OMat) chose its cut and starting positions, from which r²SCAN relaxed it, with its middle held. A reconstruction may have been missed, and no other thickness was tried.", "The remaining notes are on the crystal's structure and ground state.", "r²SCAN can give a metal moments that are too large, or that the real one lacks, and can choose the wrong order."], "values": {"mean_surface_energy_J_per_m2": 2.92, "work_function_eV": [3.7, 3.51], "mean_tensile_surface_stress_averaged_over_directions_N_per_m": 1.4, "outer_atoms_move_out_from_slab_middle_A": [{"V": -0.07, "Mo": -0.03}, {"V": -0.02, "Fe": -0.15}], "moment_within_spheres_of_topmost_atoms_μB": [{"V": 2.1, "Fe": 2.29}, {"V": 1.85, "Fe": 2.96}], "their_moment_within_spheres_in_the_crystal_μB": [{"V": 1.04, "Fe": 2.24}, {"V": 0.42, "Fe": 2.24}]}, "structure": {"cell": {"a": 2.993, "c": 8.944}, "sites": [["V", "2g", 0, 0, 0.3401], ["V", "2h", 0.5, 0.5, 0.1717], ["Mo", "1a", 0, 0, 0], ["Fe", "1d", 0.5, 0.5, 0.5]], "relaxed_in": "r²SCAN", "starting_structure": "a calculated one from the Alexandria database", "slab": {"atoms": 48, "thickness_A": 12.0, "surface_cell": {"a": 2.99, "b": 17.89, "gamma": 90.0}}}, "ground_state": {"method": "r²SCAN", "program": "dft", "energy_above_hull_meV_per_atom": 0, "magnetic_order": "antiferromagnetic"}, "notes_on_the_results": {"notes": ["The cut breaks 29.9 V–V (2.60 to 2.99 Å), 14.9 V–Fe (2.55 Å), 14.9 V–Mo (2.61 Å), 3.7 Fe–Fe (2.99 Å) and 3.7 Mo–Mo (2.99 Å) bonds per nm², for the two new faces together.", "Another cut of this face gives 2.98 J/m².", "Another cut of this face gives 2.94 J/m²."]}, "run_times": {"this_property": ["The learned potential PET-OMat, first guess at the structure, which DFT may not use (12 atoms): 8 s on 4 vCPUs (Intel Xeon).", "The learned potential PET-OMat, screening and relaxations of candidate slabs, 3 runs (at most 96 atoms): from 29 s (1 face) to 3.2 min (12 faces) on 16 vCPUs, summing to 4.5 min.", "r²SCAN relaxation in a fixed cell, 6 runs (spin-polarised, cell with vacuum): from 41 s (12 atoms, 169 k-points, 6 steps) to 9.3 min (48 atoms, 39 k-points, 11 steps) on 16 vCPUs, summing to 26 min.", "r²SCAN single point, 9 runs (spin-polarised): from 32 s (12 atoms, 361 k-points, cell with vacuum) to 8.0 min (60 atoms, 52 k-points, cell with vacuum) on 16 vCPUs, summing to 26 min.", "Together these used 15 vCPU-hours.", "These runs were for 6 cuts of its faces together."]}}